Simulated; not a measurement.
{"formula": "Ce2Pd21Si6", "space_group": "Fm-3m", "property": "electric field gradients and quadrupole couplings", "method": {"name": "r²SCAN", "program": "our DFT code", "known_error": "In our tests on 74 crystals, none a known magnet or with a U, 83 quadrupole couplings lay typically 10% from the measured ones, but small ones can be far off, and in four salts with nearly degenerate d orbitals Fe's Mössbauer splittings were mostly 1.6 to 3 times too large."}, "notes": ["The gradients are for atoms at rest. Vzz is the tensor's principal value of largest size. A coupling is the size of eQVzz/h, for the isotope's tabulated quadrupole moment Q (Stone, IAEA, INDC(NDS)-0833, 2021). A site's number counts its element's sites in the structure's order.", "Spin–orbit coupling is left out, which can move the gradients at and beside Ce. In our tests it moved some heavy elements' by next to nothing, and Bi's in Bi₂Se₃ by over half.", "The gradients are those of the magnetic state, whose order, uneven filling of the orbitals or slight distortion can give a site a gradient or an asymmetry that the structure's symmetry forbids. Where it makes a site's atoms differ, the largest is given. An NQR line leaves out the hyperfine field of that order, which would split it.", "The remaining notes are on the crystal's structure and ground state.", "r²SCAN leaves the 4f electron of trivalent Ce at the Fermi level, which can make an insulator a metal. A partly filled 4f shell has several states in r²SCAN, and a calculation can end in one that is up to 0.1 eV per atom above the lowest.", "r²SCAN can give a metal moments that are too large, or that the real one lacks, and can choose the wrong order."], "caution": "Some of these results are doubtful; see the notes after them.", "values": {"sites": {"Ce": {"Vzz_1e21_V_per_m2": 0.0}, "Pd1": {"Vzz_1e21_V_per_m2": 0.0}, "Pd2": {"Vzz_1e21_V_per_m2": 8.88, "asymmetry": 0.0, "Vzz_axis": "along ⟨111⟩", "isotope": "105Pd", "quadrupole_coupling_size_MHz": 142, "highest_NQR_line_MHz": 42.5}, "Pd3": {"Vzz_1e21_V_per_m2": -3.89, "asymmetry": 0.22, "Vzz_axis": "along ⟨110⟩", "isotope": "105Pd", "quadrupole_coupling_size_MHz": 62.2, "highest_NQR_line_MHz": 18.5}, "Si": {"Vzz_1e21_V_per_m2": 1.94, "asymmetry": 0.0}}}, "structure": {"cell": {"a": 12.198}, "sites": [["Ce", "8c", 0.25, 0.25, 0.25], ["Pd", "4a", 0, 0, 0], ["Pd", "32f", 0.3851, 0.3851, 0.3851], ["Pd", "48h", 0, 0.1727, 0.1727], ["Si", "24e", 0.2631, 0, 0]], "relaxed_in": "r²SCAN", "starting_structure": "a calculated one from the Materials Project"}, "ground_state": {"method": "r²SCAN", "program": "our DFT code", "energy_above_hull_meV_per_atom": 0, "magnetic_order": "ferromagnetic", "kind_of_order_is_decided_in_this_method": false}, "notes_on_the_results": {"notes": ["By Löwdin's projections, Pd2's d orbitals hold 9.30 electrons, and dxy + dx²−y² − (dxz + dyz)/2 − dz² is −0.06, with z along the axis of Vzz; Pd3's d orbitals hold 9.36 electrons, and dxy + dx²−y² − (dxz + dyz)/2 − dz² is −0.04, with z along the axis of Vzz. These counts move charge from anions to cations, so they compare only between sites with like neighbours, and to about 0.03 electron. A positive imbalance makes Vzz more positive, but uneven p orbitals, which aren't counted, often outweigh it.", "The gradient at Pd2 and Pd3 is what is left of large parts that cancel. In our repeats of gradients over 0.3 × 10²¹ V/m² that passed our other checks, our DFT code's and VASP's sizes differed by over a quarter at 3 of 36 sites of Pd and 12 of 55 of Pt.", "At Si, a coarser mesh of k-points may change the gradient by up to a quarter, or by 0.04 × 10²¹ V/m² where it is small.", "The remaining notes are on the crystal's structure and ground state.", "The magnetic order is undecided, since the lowest states are too close to rank with confidence."]}, "run_times": {"this_property": ["Our DFT code, r²SCAN single point with electric field gradients, 2 runs (29 atoms, spin-polarised): 90 s (5×5×5 k-mesh) and 2.4 min (6×6×6 k-mesh) on 16 vCPUs (Intel Xeon).", "Our DFT code, r²SCAN single point (29 atoms, 6×6×6 k-mesh, spin-polarised): 3.0 min on 16 vCPUs (Intel Xeon).", "Together these used 1.9 vCPU-hours."]}}